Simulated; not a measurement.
{"formula": "RbHoSnI6", "space_group": "P312", "property": "relaxed structure and formation energy", "method": {"name": "r²SCAN+rVV10", "program": "our DFT code"}, "notes": ["A learned potential took the relaxation's first steps, and DFT finished it. No distortion of lower symmetry was looked for, except any that an order of spins or orbitals brings, so the crystal may be unstable against one.", "The values with spin–orbit coupling rest on a further run, with no atom moved. All the others leave it out. In our tests on six compounds, our DFT code and VASP differed by 0.01 eV per atom on average in the coupling's effect on the formation energy.", "The hull is built from a list of measured and predicted phases of these elements, in the same method. Most of those were relaxed by a learned potential and then loosely by DFT, which in a few left the potential's cell as it was.", "Our list of phases has no other structure of this formula, so none was compared.", "Ho is calculated as trivalent, with its 4f electrons held in the core, so their moment and levels are left out. Its PAW file is pslibrary's, regenerated with an added f projector that was set by agreement with VASP.", "Holding 4f in the core leaves false steps in formation energy from one lanthanide to the next. The energy above the hull mostly cancels these steps. A frozen 4f shell overstates the lanthanides' contraction. In our r²SCAN tests against measured cells, insulators' volumes were typically 2% too large with Pr or Nd and 1 to 2% too small with Dy to Tm, against 0.5% too large with Y, La or Lu.", "The gap in r²SCAN+rVV10 is usually too narrow, but the 4f levels that are left out, above all Pr's and Tb's, can really lie inside a wide gap, and make the real one narrower still.", "With spin–orbit coupling a gap in r²SCAN+rVV10 is usually too narrow, so it needn't be nearer the real one than the gap without.", "Its values with spin–orbit coupling are our DFT code's without it, plus the changes that VASP finds in r²SCAN, since our DFT code can't add it with our PAW files that hold 4f electrons in the core."], "structure": {"cell": {"a": 7.988, "c": 7.527}, "sites": [["Rb", "1a", 0, 0, 0], ["Ho", "1d", "1/3", "2/3", 0.5], ["Sn", "1f", "2/3", "1/3", 0.5], ["I", "6l", 0.0142, 0.379, 0.2643]], "relaxed_in": "r²SCAN+rVV10", "before_relaxation": {"source": "a calculated one from the Alexandria database", "space_group": "P312", "cell": {"a": 8.088, "c": 8.061}, "sites": [["Rb", "1a", 0, 0, 0], ["Ho", "1d", "1/3", "2/3", 0.5], ["Sn", "1f", "2/3", "1/3", 0.5], ["I", "6l", 0.0156, 0.378, 0.2794]]}}, "values": {"formation_energy_eV_per_atom": -1.255, "energy_above_hull_meV_per_atom": 32, "band_gap_eV": 3.11, "gap_is_direct": true, "least_direct_gap_eV": 3.11, "density_g_per_cm3": 4.51, "volume_Å3_per_atom": 46.21, "magnetic_order_without_4f_moments": "none", "formation_energy_with_spin_orbit_eV_per_atom": -1.234, "band_gap_with_spin_orbit_eV": 2.84, "least_direct_gap_with_spin_orbit_eV": 2.84, "dimensions_of_bonding": 3, "is_polar": false, "nearest_neighbours_Å": {"Ho–I": 3.01, "Sn–I": 3.16, "Rb–I": 3.58}, "neighbours": {"Rb": "6 I at 3.58 Å [RbI₆ octahedron, angles 86 to 92°]", "Ho": "6 I at 3.01 Å [HoI₆ octahedron, angles 86 to 97°]", "Sn": "6 I at 3.16 Å [SnI₆ octahedron, angles 81 to 97°]", "I": "1 Ho at 3.01 Å, 1 Sn at 3.16 Å and 1 Rb at 3.58 Å"}, "lowest_mixture_of_other_formulas": [{"formula": "RbSnI3", "space_group": "Pnma", "share_of_atoms": 0.556, "formation_energy_eV_per_atom": -1.028, "structure_is_from": "the Materials Project"}, {"formula": "HoI3", "space_group": "R-3", "share_of_atoms": 0.444, "formation_energy_eV_per_atom": -1.611, "structure_is_by_analogy": true}], "energy_above_that_mixture_meV_per_atom": 32}, "notes_on_the_results": {"notes": ["Through its 6 I, Ho shares edges with 3 Sn. Through its 6 I, Sn shares edges with 3 Ho. That count leaves out Rb.", "The formation energy is relative to bcc Rb, hcp Ho (taken without spin, though weak 5d moments would lower that metal by about 20 meV per atom in r²SCAN with 4f frozen), grey Sn and solid I₂.", "No moments survive from a start with parallel spins.", "The band gap is direct, at a point near k = (0.67, −0.33, 0.27). Here k is in the reciprocal axes of the conventional cell.", "In VASP's r²SCAN, the gap with spin–orbit coupling is 2.88 eV, against 3.14 eV without it. Its band edges weren't searched for again with spin–orbit coupling, so its gap with that may be too wide."], "on_the_method": {"known_error": "On compounds with a large volume per atom in our tests, it missed measured formation enthalpies by 0.06 eV per atom and volumes by 1.7% on average. Its competing phases and elements may have used any of our builds. Put on one zero, their energies agreed within 0.13 meV per atom in nine of ten, but about one magnetic run in fifty ended in another state."}}, "run_times": {"relaxation_and_ground_state": ["The learned potential PET-OMat, first guess at the structure, which DFT may not use (9 atoms): 9 s on 4 vCPUs (AMD EPYC).", "Our DFT code, r²SCAN+rVV10 single point (9 atoms, 3×3×3 k-mesh, spin-polarised): 36 s on 4 vCPUs (Intel Xeon).", "Our DFT code, r²SCAN+rVV10 relaxation (9 atoms, 3×3×3 k-mesh, 7 steps): 29 s on 4 vCPUs (Intel Xeon).", "Our DFT code, r²SCAN+rVV10 relaxation (9 atoms, 5×5×5 k-mesh, 2 steps): 15 s on 16 vCPUs (Intel Xeon).", "Our DFT code, r²SCAN+rVV10 single point with band energies (9 atoms, 3×3×3 k-mesh, bands at 39 k-points): 14 s on 16 vCPUs (Intel Xeon).", "Our DFT code, r²SCAN+rVV10 single point with band energies, 2 runs (9 atoms, 3×3×3 k-mesh): 15 s (bands at 8 k-points) and 23 s (bands at 16 k-points) on 4 vCPUs (Intel Xeon)."]}}